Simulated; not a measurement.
{"formula": "Rb3CuCd2F9", "space_group": "C2/m", "property": "magnetic ground state among collinear orders", "method": {"name": "r²SCAN", "program": "dft", "known_error": "On insulators without a U in our tests, it told rightly whether a magnet has a net moment or is an antiferromagnet in 124 of 135, missed measured ordered moments by 0.4 μB on average, and gave an order to 9 of 22 that really have none. Its competing phases and elements may have used any of our builds. Put on one zero, their energies agreed within 0.13 meV per atom in nine of ten, but about one magnetic run in fifty ended in another state."}, "notes": ["The moments are spins alone, and a site's is that within a sphere whose radius is about 0.4 of its atom's shortest bond.", "A label such as F3 counts that element's sites, in the structure's order."], "caution": "Some of these results are doubtful; see the notes after them.", "values": {"magnetic_order": "antiferromagnetic", "kind_of_order_is_decided_in_this_method": true, "net_moment_μB_per_formula_unit": 0.0, "site_moments_μB": {"Cu": [0.78, -0.78], "F3": [0.05, -0.05]}, "list_of_orders_from_another_structure_or_filling": [{"order": "spins opposed in 2/3 of the Cu–Cu pairs at 6.07 Å and none at 7.46 Å", "energy_meV_per_magnetic_atom": -51}, {"order": "the ground state's order (spins opposed in 2/3 of the Cu–Cu pairs at 6.07 Å and all at 7.46 Å)", "energy_meV_per_magnetic_atom": -51}, {"order": "parallel spins", "energy_meV_per_magnetic_atom": 0}, {"order": "spins opposed in none of the Cu–Cu pairs at 6.07 Å and all at 7.46 Å", "energy_meV_per_magnetic_atom": 1.4}]}, "structure": {"cell": {"a": 10.454, "b": 6.128, "c": 7.458, "beta": 91.44}, "sites": [["Rb", "2a", 0, 0, 0], ["Rb", "4i", 0.3369, 0, 0.3326], ["Cu", "2c", 0, 0, 0.5], ["Cd", "4i", 0.33, 0, 0.821], ["F", "2b", 0, 0.5, 0], ["F", "4e", 0.25, 0.25, 0], ["F", "4i", 0.1443, 0, 0.6594], ["F", "8j", 0.0876, 0.2424, 0.3461]], "relaxed_in": "r²SCAN", "starting_structure": "a calculated one from the Alexandria database"}, "ground_state": {"method": "r²SCAN", "program": "dft", "energy_above_hull_meV_per_atom": 12}, "notes_on_the_results": {"notes": ["By their coarse meshes of k-points, the list's energies can be several meV off.", "The crystal's relaxation began in space group P-3m1 with 15 atoms in the primitive cell, and didn't keep that symmetry.", "Spins are opposed in all of the Cu–Cu pairs at 6.06 Å and in none at 6.13 Å. With its spins parallel, the net moment is 1.00 μB per formula unit, which counts the spin outside the spheres too.", "This is the lowest state found from seven collinear starts. The list's distances and energies, per Cu, are from rougher runs with fewer k-points, on the structure to which parallel spins first relaxed. With the two compared states relaxed and with the full k-points, this state lies 1.7 meV per Cu below parallel spins. The order that is lowest in the list has no final run to set against this one, so the pattern of the opposed spins is in doubt. The list leaves out the state without moments, which lies at +390. In the list, the states at 0 and +1.4 are metals.", "The starting structure's symmetry leaves electrons in a partly filled degenerate level, which this order's lower symmetry splits. Parallel spins weren't found with the same distortion, so the small difference between the two may hold more than a coupling of the spins.", "The list is from before parallel spins gained 202 meV per Cu, so its differences hold much of that gain, and aren't couplings of the spins.", "Without a U, the gap in r²SCAN of a compound with moments on an open d shell can be several times too narrow."]}}